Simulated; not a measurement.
{"material": "V₅Si₃ on InGaAs₂(110)", "family": "metallic compounds on III–V and II–VI semiconductors", "design": {"semiconductor": "InGaAs2", "face": "(110)", "contact": "V5Si3"}, "name": "V₅Si₃ on InGaAs₂(110)", "semiconductor": "InGaAs2", "semiconductor_face": "(110)", "contact": "V5Si3", "contact_structure": "relaxed from COD 1539602", "contact_space_group": "I4/mcm", "spin": "none, so any magnetic order is left out", "terminating_element": null, "segregated_element": null, "method": "Periodic cells of alternating semiconductor and contact, each with two interfaces and its own orientation of the contact, which takes the strain. The learned potential PET-MAD chose each cell's endings and arrangement. Our DFT code then relaxed all but the semiconductor's middle in r²SCAN (PAW, 480 eV). A barrier joins r²SCAN's Fermi level to the bulk's HSE06 band edges through the electrostatic potential in that middle, with spin–orbit coupling in the valence edge. It and the interface energy are means of the cell's two interfaces. The interface energy is against the bulk semiconductor and the strained contact, whose strain energy is the learned potential's, at the chemical potentials given, which are in the middle of any range that is left free, and against the pure element for any added atoms. That with no reservoir has each cell at the potentials that favour it least, of those that the two crystals allow with the difference between the two mixed elements held as given. A relaxation has settled once its forces are under 0.12 eV/Å and the next step promises under 0.03 eV, or once they are under 0.35 eV/Å and two steps have gained under 0.03 eV.", "check_against_measurements": {"summary": "This method failed its comparison with measurements on such contacts. Against 47 published barriers of cleanly laid contacts on III–V crystals, nearly all pure metals and two on an antimony-covered face, it was 0.30 eV off (root mean square), and 0.19 eV too low on average. The difference between two contacts on one crystal was 0.22 eV off, which is worse than the 0.17 eV of predicting none, though the difference between two semiconductors under one metal did beat that. These compounds, the ordered alloys and interface energies are unchecked. So these values are this method's, and aren't known to be a real contact's.", "properties": {}}, "notes": ["arsenic's chemical potential is against its layers as r²SCAN relaxed them, which lie much further apart than in grey arsenic", "every interface is clean and at 0 K; the search lets the outer 3 to 4 Å of each crystal mix, which for a reactive metal can take up most or all of the contact, as that may be only 11 Å thick", "the search is short and can miss the lowest arrangement, and the barriers have no image lowering or band bending", "the k-mesh is shifted to leave out the zone's centre, so states at a band's very edge aren't sampled; a negative barrier means that the Fermi level lies in the band, and its size is rough", "VASP supplied the band edges' small steps from the k-mesh to the true extrema, and the spin–orbit shift", "the two mixed elements' chemical potentials differ as the energies of formation of InAs and GaAs do, or as nearly as the contact allows", "InGaAs₂ is an ordered crystal, which stands for the alloy with equal parts"], "caution": "Some of these results are doubtful; see the notes after them.", "electron_barrier_eV": -0.11, "hole_barrier_eV": 0.63, "hse06_band_gap_eV": 0.52, "interface_energy_J_per_m2": 1.35, "interface_energy_with_no_reservoir_J_per_m2": 1.69, "values_are": "means over the cells", "cells_without_a_result": 0, "barrier_standard_error_eV": 0.1, "barrier_standard_error_is": "from the 0.14 eV by which such a contact's cells usually scatter", "chemical_potentials_against_the_elements_eV": {"In": -0.36, "Ga": -0.49, "As": -0.36, "V": -0.5, "Si": -0.83}, "cells": [{"contact_face": "(110)", "contact_strains_percent": [3.1, 2.4], "area_angstrom2": 98.4, "formula": "As46Ga20In21Si36V72", "electron_barrier_eV": -0.11, "hole_barrier_eV": 0.63, "interface_energy_J_per_m2": 1.35, "rough_electron_barriers_at_the_semiconductors_upper_and_lower_faces_from_the_field_in_its_middle_eV": [-0.27, 0.05], "depth_of_the_deepest_atom_whose_bonding_differs_from_the_bulks_angstrom": 4.6, "k_mesh": [4, 2, 1], "largest_force_eV_per_angstrom": 0.049, "relaxation_settled": true, "thickest_mixed_layer_angstrom": 0.8, "contact_atoms": 108, "contact_atoms_over_3.6_angstrom_from_the_semiconductors": 71, "structure_from_the_learned_potential": {"lattice_angstrom": [[4.154, 5.92, 0.0], [-12.462, 5.92, 0.0], [-5.959, -1.054, 37.143]], "species": ["Si", "V", "Si", "V", "Si", "Si", "Si", "Si", "V", "V", "V", "V", "V", "V", "V", "V", "V", "V", "Si", "V", "As", "V", "As", "V", "V", "V", "V", "As", "As", "As", "As", "As", "In", "In", "In", "In", "Ga", "Ga", "As", "Ga", "As", "As", "As", "Ga", "As", "In", "As", "In", "As", "In", "As", "In", "Ga", "As", "Ga", "As", "Ga", "As", "Ga", "As", "As", "In", "As", "In", "As", "In", "As", "In", "Ga", "As", "Ga", "As", "Ga", "As", "Ga", "As", "As", "In", "As", "In", "As", "In", "As", "In", "Ga", "As", "Ga", "As", "Ga", "As", "Ga", "As", "As", "As", "As", "In", "As", "In", "In", "In", "Ga", "Ga", "Ga", "Ga", "As", "As", "As", "As", "In", "As", "As", "V", "V", "V", "V", "V", "V", "As", "Si", "V", "Si", "V", "V", "V", "V", "V", "Si", "Si", "Si", "Si", "Si", "Si", "V", "V", "V", "V", "V", "V", "Si", "Si", "Si", "V", "V", "V", "V", "V", "V", "Si", "Si", "Si", "V", "V", "V", "Si", "Si", "Si", "V", "V", "V", "V", "V", "V", "V", "V", "V", "Si", "Si", "Si", "V", "V", "V", "V", "V", "V", "Si", "Si", "Si", "Si", "Si", "Si", "V", "V", "V", "V", "V", "V", "Si", "Si", "Si", "V", "V", "V", "V", "V", "V"], "cartesian_positions_angstrom": [[-7.807, 8.631, -13.888], [-10.325, 8.275, -13.879], [-1.751, 4.088, -13.871], [-8.952, 6.35, -13.887], [-4.462, 8.011, -13.885], [-4.984, 4.706, -13.869], [1.908, 6.636, -13.842], [-11.468, 6.018, -13.854], [-0.602, 6.342, -13.869], [-7.504, 4.385, -13.862], [-1.96, 8.358, -13.868], [0.769, 4.369, -13.815], [-5.938, 9.844, -12.665], [-6.312, 6.792, -12.662], [-3.47, 2.778, -12.584], [-9.089, 10.646, -12.578], [-0.552, 2.08, -12.545], [-3.194, 5.981, -12.572], [1.491, 3.272, -11.658], [-8.602, 8.139, -11.655], [-8.247, 5.446, -11.613], [-3.726, 8.554, -11.613], [-1.254, 7.37, -11.597], [-1.016, 4.578, -11.581], [-5.697, 4.223, -11.574], [1.188, 6.07, -11.551], [-10.769, 6.499, -11.58], [-4.854, 6.493, -10.69], [-7.36, 10.062, -10.644], [3.511, 6.382, -10.625], [-3.372, 4.336, -10.578], [0.417, 4.828, -9.411], [-1.476, 2.748, -9.484], [-5.417, 8.833, -9.249], [-6.864, 3.91, -9.071], [-9.713, 9.32, -8.905], [-8.463, 11.575, -7.43], [-8.324, 5.668, -7.38], [-2.113, 7.476, -7.479], [-0.057, 6.044, -7.25], [-10.397, 7.116, -7.415], [-6.312, 7.294, -7.299], [-2.049, 1.421, -7.286], [-4.134, 6.306, -6.872], [-8.308, 4.557, -5.193], [-6.231, 8.88, -5.193], [-4.154, 4.557, -5.193], [-6.231, 2.96, -5.193], [-8.308, 10.478, -5.193], [-10.385, 8.88, -5.193], [0.0, 4.557, -5.193], [-2.077, 2.96, -5.193], [-8.308, 5.92, -3.116], [-6.231, 7.283, -3.116], [-4.154, 5.92, -3.116], [-2.077, 7.283, -3.116], [-12.462, 5.92, -3.116], [-10.385, 7.283, -3.116], [0.0, 5.92, -3.116], [-2.077, 1.363, -3.116], [-8.308, 4.557, -1.038], [-6.231, 8.88, -1.038], [-4.154, 4.557, -1.038], [-6.231, 2.96, -1.038], [-8.308, 10.478, -1.038], [-10.385, 8.88, -1.038], [0.0, 4.557, -1.038], [-2.077, 2.96, -1.038], [-8.308, 5.92, 1.038], [-6.231, 7.283, 1.038], [-4.154, 5.92, 1.038], [-2.077, 7.283, 1.038], [-12.462, 5.92, 1.038], [-10.385, 7.283, 1.038], [0.0, 5.92, 1.038], [-2.077, 1.363, 1.038], [-8.308, 4.557, 3.116], [-6.231, 8.88, 3.116], [-4.154, 4.557, 3.116], [-2.077, 8.88, 3.116], [-8.308, 10.478, 3.116], [-10.385, 8.88, 3.116], [0.0, 4.557, 3.116], [-2.077, 2.96, 3.116], [-8.308, 5.92, 5.193], [-6.231, 7.283, 5.193], [-4.154, 5.92, 5.193], [-2.077, 7.283, 5.193], [-12.462, 5.92, 5.193], [-10.385, 7.283, 5.193], [0.0, 5.92, 5.193], [-2.077, 1.363, 5.193], [-0.017, 4.146, 6.861], [-8.356, 10.541, 7.111], [-8.258, 4.381, 7.011], [-6.322, 8.941, 7.291], [-4.135, 4.48, 7.526], [-2.13, 2.737, 7.495], [-2.069, 8.717, 7.482], [-10.255, 8.71, 7.348], [0.857, 5.268, 8.737], [3.208, 5.696, 9.109], [-8.605, 5.132, 9.203], [-3.832, 5.304, 9.923], [-3.269, 7.945, 9.89], [-10.461, 6.725, 10.079], [-6.38, 9.074, 10.07], [-1.335, 1.959, 10.238], [-9.261, 9.175, 10.231], [-0.804, 5.143, 10.428], [-6.508, 5.283, 10.736], [-8.162, 11.883, 11.492], [-9.295, 4.921, 11.525], [-5.238, 7.546, 11.532], [0.355, 3.052, 11.634], [-2.454, 3.774, 11.677], [-2.308, 6.675, 11.674], [-0.316, 8.199, 12.172], [2.247, 4.613, 12.363], [-2.831, 9.238, 12.396], [-7.557, 6.707, 12.392], [-9.9, 7.562, 12.475], [-7.519, 9.193, 12.446], [-4.628, 4.994, 12.52], [-2.005, 1.27, 12.604], [-0.119, 5.52, 12.729], [-5.164, 9.239, 13.403], [-10.738, 5.346, 13.432], [0.327, 1.394, 13.524], [-3.83, 7.213, 13.513], [-1.03, 3.349, 13.625], [-2.424, 5.269, 13.647], [-1.45, 7.491, 14.405], [-3.431, 3.084, 14.414], [-8.89, 11.014, 14.406], [-8.38, 5.482, 14.371], [-6.161, 7.074, 14.388], [1.356, 3.526, 14.432], [-5.948, 4.322, 14.509], [-8.616, 8.239, 14.497], [1.121, 6.259, 14.664], [-6.708, 9.631, 15.386], [-1.168, 1.731, 15.506], [-4.017, 5.657, 15.48], [-3.674, 8.857, 15.415], [-10.554, 6.894, 15.421], [-0.836, 4.938, 15.532], [-9.094, 4.991, 16.701], [0.63, 3.008, 16.75], [-2.185, 6.959, 16.729], [-7.952, 7.258, 16.694], [1.77, 5.272, 16.794], [-5.2, 3.306, 16.704], [-5.445, 7.581, 16.715], [-8.178, 11.52, 16.724], [-2.684, 3.631, 16.742], [-6.58, 5.304, 16.71], [-9.319, 9.253, 16.694], [0.332, 7.284, 16.777], [-3.66, 8.856, 18.023], [-10.564, 6.888, 18.026], [-0.891, 4.905, 18.061], [-6.707, 9.632, 18.019], [-1.185, 1.741, 18.054], [-3.954, 5.678, 18.041], [-8.632, 8.258, 18.876], [1.038, 6.276, 18.924], [-5.884, 4.307, 18.888], [-8.371, 5.481, 19.023], [1.324, 3.509, 19.055], [-1.462, 7.45, 19.048], [-6.148, 7.086, 19.032], [-8.903, 11.03, 19.04], [-3.386, 3.128, 19.058], [-10.712, 5.3, 19.992], [-1.034, 3.322, 20.016], [-3.806, 7.271, 19.999], [-5.183, 9.246, 19.998], [0.362, 1.35, 20.001], [-2.429, 5.292, 20.018], [-9.745, 7.459, 20.944], [-0.09, 5.478, 20.981], [-7.0, 3.51, 20.96], [-7.518, 9.063, 20.959], [-1.995, 1.164, 20.959], [-4.773, 5.115, 20.972], [-7.257, 6.282, 21.102], [2.441, 4.309, 21.108], [-4.522, 2.347, 21.122], [-8.093, 11.615, 21.971], [-2.579, 3.703, 21.986], [-5.326, 7.656, 21.981], [-9.185, 4.919, 21.967], [0.51, 2.925, 21.974], [-2.293, 6.88, 21.982]]}, "structure_relaxed_in_r2scan": {"lattice_angstrom": [[4.154, 5.92, 0.0], [-12.462, 5.92, 0.0], [-5.957, -1.033, 37.105]], "species": ["Si", "V", "Si", "V", "Si", "Si", "Si", "Si", "V", "V", "V", "V", "V", "V", "V", "V", "V", "V", "Si", "V", "As", "V", "As", "V", "V", "V", "V", "As", "As", "As", "As", "As", "In", "In", "In", "In", "Ga", "Ga", "As", "Ga", "As", "As", "As", "Ga", "As", "In", "As", "In", "As", "In", "As", "In", "Ga", "As", "Ga", "As", "Ga", "As", "Ga", "As", "As", "In", "As", "In", "As", "In", "As", "In", "Ga", "As", "Ga", "As", "Ga", "As", "Ga", "As", "As", "In", "As", "In", "As", "In", "As", "In", "Ga", "As", "Ga", "As", "Ga", "As", "Ga", "As", "As", "As", "As", "In", "As", "In", "In", "In", "Ga", "Ga", "Ga", "Ga", "As", "As", "As", "As", "In", "As", "As", "V", "V", "V", "V", "V", "V", "As", "Si", "V", "Si", "V", "V", "V", "V", "V", "Si", "Si", "Si", "Si", "Si", "Si", "V", "V", "V", "V", "V", "V", "Si", "Si", "Si", "V", "V", "V", "V", "V", "V", "Si", "Si", "Si", "V", "V", "V", "Si", "Si", "Si", "V", "V", "V", "V", "V", "V", "V", "V", "V", "Si", "Si", "Si", "V", "V", "V", "V", "V", "V", "Si", "Si", "Si", "Si", "Si", "Si", "V", "V", "V", "V", "V", "V", "Si", "Si", "Si", "V", "V", "V", "V", "V", "V"], "cartesian_positions_angstrom": [[-7.829, 8.61, -13.864], [-10.345, 8.272, -13.883], [-1.751, 4.068, -13.861], [-8.967, 6.332, -13.888], [-4.454, 8.012, -13.858], [-4.98, 4.687, -13.833], [1.891, 6.616, -13.828], [-11.468, 6.002, -13.837], [-0.61, 6.322, -13.882], [-7.496, 4.376, -13.836], [-1.958, 8.342, -13.866], [0.754, 4.354, -13.864], [-5.956, 9.786, -12.611], [-6.326, 6.816, -12.633], [-3.445, 2.735, -12.562], [-9.111, 10.621, -12.545], [-0.55, 2.051, -12.558], [-3.202, 5.92, -12.525], [1.444, 3.304, -11.696], [-8.629, 8.173, -11.63], [-8.285, 5.472, -11.613], [-3.747, 8.523, -11.581], [-1.266, 7.326, -11.616], [-1.035, 4.596, -11.593], [-5.714, 4.177, -11.552], [1.158, 6.031, -11.541], [-10.771, 6.541, -11.574], [-4.867, 6.439, -10.668], [-7.415, 10.15, -10.622], [3.495, 6.376, -10.613], [-3.392, 4.294, -10.532], [0.404, 4.8, -9.37], [-1.47, 2.754, -9.471], [-5.542, 8.76, -9.351], [-7.043, 3.957, -9.086], [-9.76, 9.212, -8.963], [-8.484, 11.512, -7.501], [-8.31, 5.709, -7.379], [-2.106, 7.518, -7.491], [-0.054, 6.063, -7.258], [-10.401, 7.119, -7.372], [-6.308, 7.3, -7.288], [-2.046, 1.414, -7.282], [-4.116, 6.338, -6.862], [-8.308, 4.557, -5.193], [-6.231, 8.88, -5.193], [-4.154, 4.557, -5.193], [-6.231, 2.96, -5.193], [-8.308, 10.478, -5.193], [-10.385, 8.88, -5.193], [0.0, 4.557, -5.193], [-2.077, 2.96, -5.193], [-8.308, 5.92, -3.116], [-6.231, 7.283, -3.116], [-4.154, 5.92, -3.116], [-2.077, 7.283, -3.116], [-12.462, 5.92, -3.116], [-10.385, 7.283, -3.116], [0.0, 5.92, -3.116], [-2.077, 1.363, -3.116], [-8.308, 4.557, -1.038], [-6.231, 8.88, -1.038], [-4.154, 4.557, -1.038], [-6.231, 2.96, -1.038], [-8.308, 10.478, -1.038], [-10.385, 8.88, -1.038], [0.0, 4.557, -1.038], [-2.077, 2.96, -1.038], [-8.308, 5.92, 1.038], [-6.231, 7.283, 1.038], [-4.154, 5.92, 1.038], [-2.077, 7.283, 1.038], [-12.462, 5.92, 1.038], [-10.385, 7.283, 1.038], [0.0, 5.92, 1.038], [-2.077, 1.363, 1.038], [-8.308, 4.557, 3.116], [-6.231, 8.88, 3.116], [-4.154, 4.557, 3.116], [-2.077, 8.88, 3.116], [-8.308, 10.478, 3.116], [-10.385, 8.88, 3.116], [0.0, 4.557, 3.116], [-2.077, 2.96, 3.116], [-8.308, 5.92, 5.193], [-6.231, 7.283, 5.193], [-4.154, 5.92, 5.193], [-2.077, 7.283, 5.193], [-12.462, 5.92, 5.193], [-10.385, 7.283, 5.193], [0.0, 5.92, 5.193], [-2.077, 1.363, 5.193], [-0.024, 4.166, 6.846], [-8.327, 10.512, 7.098], [-8.257, 4.383, 7.009], [-6.3, 8.895, 7.328], [-4.151, 4.494, 7.513], [-2.127, 2.755, 7.513], [-2.068, 8.705, 7.505], [-10.27, 8.714, 7.376], [0.851, 5.349, 8.71], [3.218, 5.703, 9.081], [-8.621, 5.158, 9.194], [-3.816, 5.285, 9.903], [-3.27, 7.882, 9.867], [-10.46, 6.748, 10.09], [-6.407, 9.065, 10.073], [-1.352, 1.99, 10.188], [-9.253, 9.183, 10.216], [-0.746, 5.155, 10.432], [-6.563, 5.275, 10.758], [-8.184, 11.892, 11.479], [-9.3, 4.916, 11.513], [-5.216, 7.547, 11.528], [0.334, 3.043, 11.632], [-2.456, 3.807, 11.677], [-2.296, 6.652, 11.692], [-0.305, 8.203, 12.255], [2.287, 4.544, 12.399], [-2.801, 9.204, 12.42], [-7.576, 6.722, 12.414], [-9.911, 7.593, 12.478], [-7.542, 9.203, 12.453], [-4.615, 4.994, 12.506], [-1.997, 1.251, 12.602], [-0.114, 5.5, 12.74], [-5.157, 9.243, 13.407], [-10.745, 5.349, 13.432], [0.319, 1.389, 13.523], [-3.835, 7.204, 13.505], [-1.039, 3.338, 13.625], [-2.416, 5.268, 13.658], [-1.475, 7.505, 14.428], [-3.414, 3.095, 14.446], [-8.895, 11.023, 14.434], [-8.404, 5.494, 14.391], [-6.146, 7.092, 14.381], [1.323, 3.515, 14.454], [-5.957, 4.356, 14.501], [-8.62, 8.249, 14.517], [1.114, 6.272, 14.664], [-6.713, 9.642, 15.392], [-1.166, 1.734, 15.497], [-4.014, 5.669, 15.484], [-3.654, 8.852, 15.405], [-10.561, 6.887, 15.42], [-0.835, 4.931, 15.518], [-9.096, 4.989, 16.706], [0.626, 3.008, 16.761], [-2.177, 6.965, 16.735], [-7.962, 7.26, 16.715], [1.756, 5.277, 16.798], [-5.201, 3.322, 16.705], [-5.455, 7.598, 16.707], [-8.19, 11.526, 16.736], [-2.677, 3.632, 16.75], [-6.583, 5.314, 16.716], [-9.326, 9.253, 16.717], [0.336, 7.29, 16.78], [-3.657, 8.846, 18.028], [-10.564, 6.888, 18.037], [-0.882, 4.907, 18.064], [-6.717, 9.635, 18.014], [-1.19, 1.738, 18.06], [-3.962, 5.686, 18.036], [-8.636, 8.262, 18.895], [1.034, 6.284, 18.932], [-5.887, 4.313, 18.886], [-8.398, 5.488, 19.02], [1.301, 3.513, 19.052], [-1.488, 7.459, 19.035], [-6.135, 7.09, 19.018], [-8.894, 11.03, 19.039], [-3.371, 3.137, 19.042], [-10.722, 5.299, 19.996], [-1.038, 3.32, 20.02], [-3.813, 7.271, 20.012], [-5.19, 9.25, 19.992], [0.358, 1.35, 20.017], [-2.43, 5.293, 20.005], [-9.756, 7.461, 20.949], [-0.094, 5.478, 20.974], [-7.009, 3.534, 20.949], [-7.513, 9.056, 20.976], [-1.993, 1.154, 20.958], [-4.777, 5.099, 20.968], [-7.26, 6.296, 21.067], [2.447, 4.306, 21.086], [-4.514, 2.338, 21.068], [-8.107, 11.609, 21.986], [-2.596, 3.703, 21.967], [-5.346, 7.667, 21.984], [-9.176, 4.931, 21.957], [0.529, 2.944, 21.994], [-2.269, 6.876, 21.973]]}}, {"contact_face": "(101)", "contact_strains_percent": [4.0, -3.4], "area_angstrom2": 98.4, "formula": "As56Ga28In28Si36V61", "electron_barrier_eV": -0.11, "hole_barrier_eV": 0.63, "interface_energy_J_per_m2": 1.35, "k_mesh": [4, 2, 1], "largest_force_eV_per_angstrom": 0.061, "relaxation_settled": true, "thickest_mixed_layer_angstrom": 0.0, "contact_atoms": 97, "contact_atoms_over_3.6_angstrom_from_the_semiconductors": 61, "structure_from_the_learned_potential": {"lattice_angstrom": [[4.154, 5.92, 0.0], [-12.462, 5.92, 0.0], [-2.233, -0.974, 41.707]], "species": ["Si", "Si", "V", "V", "V", "V", "Si", "Si", "V", "V", "Si", "Si", "V", "V", "V", "V", "Si", "Si", "V", "V", "V", "V", "Si", "Si", "Si", "V", "V", "Si", "V", "V", "V", "As", "In", "In", "As", "As", "In", "As", "In", "Ga", "As", "As", "Ga", "As", "Ga", "Ga", "As", "As", "As", "In", "As", "As", "In", "In", "In", "Ga", "Ga", "Ga", "Ga", "As", "As", "As", "As", "As", "In", "As", "In", "As", "In", "As", "In", "Ga", "As", "Ga", "As", "Ga", "As", "Ga", "As", "As", "In", "As", "In", "As", "In", "As", "In", "Ga", "As", "Ga", "As", "Ga", "As", "Ga", "As", "As", "In", "As", "In", "As", "In", "As", "In", "Ga", "As", "Ga", "As", "Ga", "As", "Ga", "As", "As", "As", "As", "As", "In", "In", "In", "In", "Ga", "Ga", "Ga", "Ga", "As", "As", "As", "As", "In", "As", "As", "In", "As", "As", "In", "In", "As", "Ga", "As", "Ga", "As", "Ga", "As", "Ga", "V", "V", "V", "Si", "Si", "V", "Si", "Si", "V", "V", "V", "V", "Si", "Si", "V", "V", "V", "V", "Si", "Si", "V", "V", "Si", "Si", "V", "V", "V", "V", "Si", "Si", "V", "V", "V", "V", "Si", "Si", "V", "V", "V", "V", "Si", "Si", "V", "V", "Si", "Si", "V", "V", "V", "V", "Si", "Si", "V", "V", "Si", "Si", "V", "V", "V", "V", "Si", "Si", "V", "V", "V", "V"], "cartesian_positions_angstrom": [[-8.334, 8.528, -18.107], [-2.116, 5.603, -18.033], [-2.078, 3.146, -18.009], [-8.305, 6.078, -17.82], [-0.536, 7.576, -17.746], [-6.777, 10.498, -17.729], [0.5, 3.179, -17.852], [-5.762, 6.102, -17.713], [2.655, 4.485, -17.734], [-3.623, 7.465, -17.669], [1.75, 6.706, -17.405], [-4.544, 9.658, -17.211], [-10.407, 7.391, -17.076], [-4.18, 4.42, -16.93], [-0.046, 5.164, -16.514], [-6.387, 8.082, -16.384], [-8.098, 11.815, -16.26], [-1.845, 8.818, -16.137], [-0.654, 2.198, -15.974], [-6.944, 5.111, -15.752], [-3.507, 2.116, -15.647], [-8.491, 9.449, -15.636], [-2.128, 4.124, -15.646], [1.518, 3.466, -15.662], [-4.749, 6.4, -15.528], [-2.184, 6.524, -15.506], [-5.834, 10.891, -15.382], [-8.539, 6.988, -15.376], [2.248, 5.704, -15.073], [-3.968, 8.645, -14.96], [-10.923, 7.24, -14.458], [-0.07, 6.226, -14.222], [-4.662, 3.77, -13.644], [-6.53, 8.546, -13.682], [-7.989, 11.0, -13.665], [-8.183, 4.715, -13.572], [-1.586, 2.201, -13.494], [-3.108, 7.089, -13.196], [0.928, 3.788, -13.021], [-4.581, 5.708, -11.748], [-10.384, 7.297, -11.73], [-1.375, 7.782, -11.658], [-8.418, 5.879, -11.372], [-6.435, 7.281, -11.412], [0.135, 5.873, -11.313], [-8.15, 11.784, -11.209], [-1.926, 1.25, -11.163], [-4.15, 4.705, -9.458], [-8.316, 4.502, -9.346], [-10.397, 8.819, -9.483], [0.016, 4.542, -9.262], [-8.287, 10.376, -9.252], [-2.013, 8.912, -9.386], [-6.21, 8.822, -9.291], [-2.125, 3.066, -9.287], [-8.328, 5.896, -7.27], [-4.132, 5.935, -7.283], [-8.316, 11.849, -7.245], [0.011, 5.941, -7.224], [-10.389, 7.281, -7.325], [-2.059, 7.312, -7.302], [-2.083, 1.384, -7.268], [-6.234, 7.235, -7.244], [-8.308, 4.557, -5.193], [-6.231, 8.88, -5.193], [-4.154, 4.557, -5.193], [-6.231, 2.96, -5.193], [-8.308, 10.478, -5.193], [-10.385, 8.88, -5.193], [0.0, 4.557, -5.193], [-2.077, 2.96, -5.193], [-8.308, 5.92, -3.116], [-6.231, 7.283, -3.116], [-4.154, 5.92, -3.116], [-2.077, 7.283, -3.116], [-12.462, 5.92, -3.116], [-10.385, 7.283, -3.116], [0.0, 5.92, -3.116], [-2.077, 1.363, -3.116], [-8.308, 4.557, -1.038], [-6.231, 8.88, -1.038], [-4.154, 4.557, -1.038], [-6.231, 2.96, -1.038], [-8.308, 10.478, -1.038], [-10.385, 8.88, -1.038], [0.0, 4.557, -1.038], [-2.077, 2.96, -1.038], [-8.308, 5.92, 1.038], [-6.231, 7.283, 1.038], [-4.154, 5.92, 1.038], [-2.077, 7.283, 1.038], [-12.462, 5.92, 1.038], [-10.385, 7.283, 1.038], [0.0, 5.92, 1.038], [-2.077, 1.363, 1.038], [-8.308, 4.557, 3.116], [-6.231, 8.88, 3.116], [-4.154, 4.557, 3.116], [-2.077, 8.88, 3.116], [-8.308, 10.478, 3.116], [-10.385, 8.88, 3.116], [0.0, 4.557, 3.116], [-2.077, 2.96, 3.116], [-8.308, 5.92, 5.193], [-6.231, 7.283, 5.193], [-4.154, 5.92, 5.193], [-2.077, 7.283, 5.193], [-12.462, 5.92, 5.193], [-10.385, 7.283, 5.193], [0.0, 5.92, 5.193], [-2.077, 1.363, 5.193], [-8.341, 4.509, 7.238], [-4.14, 4.546, 7.238], [0.0, 4.561, 7.279], [-8.298, 10.488, 7.305], [-2.058, 2.952, 7.255], [-10.376, 8.892, 7.26], [-2.076, 8.89, 7.274], [-6.273, 8.842, 7.296], [-4.17, 5.919, 9.274], [-8.34, 5.826, 9.303], [-0.034, 6.007, 9.302], [-8.23, 11.824, 9.411], [-2.034, 1.301, 9.312], [-6.297, 7.202, 9.368], [-10.328, 7.285, 9.361], [-2.102, 7.331, 9.394], [-2.152, 3.093, 11.153], [-8.405, 4.31, 11.291], [-4.254, 4.608, 11.314], [-10.343, 9.09, 11.24], [-0.012, 4.622, 11.334], [-8.199, 10.574, 11.596], [-6.357, 8.649, 11.546], [-2.11, 8.713, 11.651], [-3.211, 6.0, 13.133], [-8.704, 5.251, 13.478], [1.422, 2.271, 13.625], [-7.328, 11.665, 13.767], [-2.436, 2.213, 13.664], [-0.058, 4.657, 13.806], [-6.461, 7.12, 13.88], [-1.884, 8.981, 14.296], [-8.75, 7.533, 14.893], [-2.475, 4.466, 14.921], [-4.34, 6.689, 15.311], [-8.028, 9.774, 15.43], [1.945, 6.217, 15.393], [-0.678, 2.348, 15.382], [-4.342, 9.137, 15.45], [-1.788, 6.757, 15.464], [-7.054, 5.25, 15.465], [1.959, 3.758, 15.537], [-9.942, 5.118, 15.741], [-3.792, 2.176, 15.724], [-4.656, 4.414, 16.026], [-10.776, 7.319, 16.192], [-6.459, 8.083, 16.267], [-0.15, 5.119, 16.293], [3.907, 5.862, 16.805], [-2.351, 8.792, 16.932], [-8.249, 6.52, 17.209], [-1.956, 3.561, 17.204], [-2.922, 5.765, 17.541], [-9.12, 8.741, 17.599], [-6.983, 10.074, 17.651], [-0.765, 7.088, 17.634], [-5.991, 5.646, 17.596], [0.292, 2.709, 17.603], [1.801, 7.142, 17.754], [-4.418, 10.078, 17.832], [-4.433, 7.617, 17.889], [1.855, 4.693, 17.978], [-10.41, 6.453, 18.485], [-4.21, 3.509, 18.365], [-6.617, 8.051, 19.036], [-0.391, 5.101, 19.02], [-6.43, 3.966, 19.414], [-0.203, 0.997, 19.374], [-2.265, 7.435, 19.601], [-8.471, 10.386, 19.643], [-4.924, 5.95, 19.714], [1.329, 2.97, 19.723], [-5.961, 10.351, 19.798], [0.272, 7.429, 19.727], [-7.928, 5.818, 19.841], [-1.686, 2.872, 19.767], [-8.862, 8.013, 20.15], [-2.663, 5.06, 20.089], [-4.312, 8.704, 20.505], [1.93, 5.756, 20.449], [-10.65, 6.492, 21.121], [-4.44, 3.534, 21.084], [-6.102, 7.173, 21.464], [0.15, 4.242, 21.445], [-7.029, 9.362, 21.843], [-0.83, 6.433, 21.721], [-9.016, 4.819, 21.868], [-2.772, 1.877, 21.765], [-10.048, 9.271, 21.864], [-3.828, 6.301, 21.854], [-0.247, 1.862, 21.907], [-6.483, 4.813, 21.99], [-8.517, 11.237, 22.185], [-2.325, 8.289, 22.174], [-8.336, 7.128, 22.592], [-2.134, 4.206, 22.497], [-4.558, 8.728, 23.22], [1.708, 5.794, 23.115]]}, "structure_relaxed_in_r2scan": {"lattice_angstrom": [[4.154, 5.92, 0.0], [-12.462, 5.92, 0.0], [-2.252, -1.026, 41.69]], "species": ["Si", "Si", "V", "V", "V", "V", "Si", "Si", "V", "V", "Si", "Si", "V", "V", "V", "V", "Si", "Si", "V", "V", "V", "V", "Si", "Si", "Si", "V", "V", "Si", "V", "V", "V", "As", "In", "In", "As", "As", "In", "As", "In", "Ga", "As", "As", "Ga", "As", "Ga", "Ga", "As", "As", "As", "In", "As", "As", "In", "In", "In", "Ga", "Ga", "Ga", "Ga", "As", "As", "As", "As", "As", "In", "As", "In", "As", "In", "As", "In", "Ga", "As", "Ga", "As", "Ga", "As", "Ga", "As", "As", "In", "As", "In", "As", "In", "As", "In", "Ga", "As", "Ga", "As", "Ga", "As", "Ga", "As", "As", "In", "As", "In", "As", "In", "As", "In", "Ga", "As", "Ga", "As", "Ga", "As", "Ga", "As", "As", "As", "As", "As", "In", "In", "In", "In", "Ga", "Ga", "Ga", "Ga", "As", "As", "As", "As", "In", "As", "As", "In", "As", "As", "In", "In", "As", "Ga", "As", "Ga", "As", "Ga", "As", "Ga", "V", "V", "V", "Si", "Si", "V", "Si", "Si", "V", "V", "V", "V", "Si", "Si", "V", "V", "V", "V", "Si", "Si", "V", "V", "Si", "Si", "V", "V", "V", "V", "Si", "Si", "V", "V", "V", "V", "Si", "Si", "V", "V", "V", "V", "Si", "Si", "V", "V", "Si", "Si", "V", "V", "V", "V", "Si", "Si", "V", "V", "Si", "Si", "V", "V", "V", "V", "Si", "Si", "V", "V", "V", "V"], "cartesian_positions_angstrom": [[-8.329, 8.539, -18.118], [-2.09, 5.609, -18.059], [-2.062, 3.138, -18.0], [-8.304, 6.082, -17.831], [-0.528, 7.582, -17.75], [-6.77, 10.49, -17.747], [0.5, 3.189, -17.826], [-5.748, 6.122, -17.705], [2.664, 4.46, -17.681], [-3.584, 7.442, -17.61], [1.738, 6.685, -17.461], [-4.538, 9.646, -17.301], [-10.39, 7.419, -17.064], [-4.164, 4.435, -16.99], [-0.044, 5.18, -16.469], [-6.361, 8.095, -16.408], [-8.072, 11.808, -16.299], [-1.779, 8.834, -16.135], [-0.651, 2.183, -15.96], [-6.946, 5.089, -15.776], [-3.476, 2.081, -15.659], [-8.51, 9.434, -15.634], [-2.138, 4.122, -15.649], [1.489, 3.456, -15.626], [-4.759, 6.385, -15.502], [-2.176, 6.552, -15.533], [-5.841, 10.856, -15.405], [-8.529, 6.95, -15.373], [2.283, 5.697, -15.116], [-3.929, 8.654, -14.997], [-10.942, 7.182, -14.493], [-0.026, 6.242, -14.162], [-4.605, 3.683, -13.568], [-6.533, 8.567, -13.706], [-8.021, 10.994, -13.621], [-8.14, 4.728, -13.605], [-1.624, 2.192, -13.473], [-3.114, 7.065, -13.215], [0.977, 3.766, -12.933], [-4.61, 5.688, -11.801], [-10.418, 7.282, -11.704], [-1.422, 7.806, -11.628], [-8.418, 5.9, -11.404], [-6.436, 7.302, -11.446], [0.078, 5.898, -11.317], [-8.174, 11.735, -11.211], [-1.948, 1.212, -11.146], [-4.16, 4.714, -9.462], [-8.339, 4.533, -9.348], [-10.428, 8.811, -9.478], [-0.009, 4.544, -9.24], [-8.314, 10.362, -9.218], [-2.046, 8.943, -9.372], [-6.222, 8.824, -9.31], [-2.14, 3.056, -9.292], [-8.34, 5.905, -7.274], [-4.132, 5.931, -7.288], [-8.329, 11.847, -7.244], [-0.004, 5.94, -7.224], [-10.404, 7.286, -7.317], [-2.068, 7.319, -7.294], [-2.095, 1.384, -7.262], [-6.235, 7.24, -7.248], [-8.308, 4.557, -5.193], [-6.231, 8.88, -5.193], [-4.154, 4.557, -5.193], [-6.231, 2.96, -5.193], [-8.308, 10.478, -5.193], [-10.385, 8.88, -5.193], [0.0, 4.557, -5.193], [-2.077, 2.96, -5.193], [-8.308, 5.92, -3.116], [-6.231, 7.283, -3.116], [-4.154, 5.92, -3.116], [-2.077, 7.283, -3.116], [-12.462, 5.92, -3.116], [-10.385, 7.283, -3.116], [0.0, 5.92, -3.116], [-2.077, 1.363, -3.116], [-8.308, 4.557, -1.038], [-6.231, 8.88, -1.038], [-4.154, 4.557, -1.038], [-6.231, 2.96, -1.038], [-8.308, 10.478, -1.038], [-10.385, 8.88, -1.038], [0.0, 4.557, -1.038], [-2.077, 2.96, -1.038], [-8.308, 5.92, 1.038], [-6.231, 7.283, 1.038], [-4.154, 5.92, 1.038], [-2.077, 7.283, 1.038], [-12.462, 5.92, 1.038], [-10.385, 7.283, 1.038], [0.0, 5.92, 1.038], [-2.077, 1.363, 1.038], [-8.308, 4.557, 3.116], [-6.231, 8.88, 3.116], [-4.154, 4.557, 3.116], [-2.077, 8.88, 3.116], [-8.308, 10.478, 3.116], [-10.385, 8.88, 3.116], [0.0, 4.557, 3.116], [-2.077, 2.96, 3.116], [-8.308, 5.92, 5.193], [-6.231, 7.283, 5.193], [-4.154, 5.92, 5.193], [-2.077, 7.283, 5.193], [-12.462, 5.92, 5.193], [-10.385, 7.283, 5.193], [0.0, 5.92, 5.193], [-2.077, 1.363, 5.193], [-8.343, 4.517, 7.233], [-4.146, 4.552, 7.227], [0.002, 4.581, 7.288], [-8.292, 10.488, 7.29], [-2.057, 2.959, 7.261], [-10.378, 8.893, 7.264], [-2.083, 8.89, 7.282], [-6.27, 8.834, 7.313], [-4.15, 5.917, 9.273], [-8.332, 5.826, 9.314], [-0.045, 6.051, 9.299], [-8.215, 11.804, 9.404], [-2.018, 1.296, 9.3], [-6.281, 7.2, 9.383], [-10.33, 7.288, 9.342], [-2.114, 7.36, 9.408], [-2.114, 3.081, 11.156], [-8.405, 4.326, 11.3], [-4.254, 4.559, 11.27], [-10.38, 9.113, 11.207], [-0.032, 4.678, 11.348], [-8.207, 10.56, 11.568], [-6.353, 8.646, 11.573], [-2.118, 8.717, 11.696], [-3.192, 5.972, 13.057], [-8.676, 5.293, 13.484], [1.468, 2.237, 13.568], [-7.246, 11.636, 13.725], [-2.489, 2.245, 13.659], [-0.023, 4.616, 13.834], [-6.444, 7.097, 13.875], [-1.917, 8.972, 14.294], [-8.755, 7.563, 14.972], [-2.519, 4.511, 14.92], [-4.318, 6.665, 15.32], [-7.993, 9.813, 15.407], [1.979, 6.245, 15.329], [-0.705, 2.402, 15.385], [-4.318, 9.14, 15.447], [-1.762, 6.769, 15.42], [-7.076, 5.294, 15.497], [1.978, 3.739, 15.531], [-9.902, 5.144, 15.76], [-3.762, 2.194, 15.739], [-4.672, 4.417, 16.027], [-10.82, 7.322, 16.192], [-6.44, 8.076, 16.267], [-0.135, 5.135, 16.307], [3.895, 5.857, 16.866], [-2.319, 8.829, 16.962], [-8.212, 6.552, 17.306], [-1.954, 3.599, 17.248], [-2.928, 5.798, 17.503], [-9.126, 8.775, 17.536], [-6.983, 10.071, 17.627], [-0.777, 7.096, 17.621], [-5.965, 5.649, 17.614], [0.29, 2.728, 17.592], [1.788, 7.157, 17.722], [-4.42, 10.087, 17.824], [-4.426, 7.627, 17.896], [1.853, 4.69, 17.994], [-10.44, 6.439, 18.467], [-4.228, 3.507, 18.365], [-6.615, 8.058, 18.997], [-0.387, 5.107, 18.979], [-6.429, 3.966, 19.432], [-0.22, 0.994, 19.356], [-2.273, 7.425, 19.59], [-8.476, 10.377, 19.63], [-4.914, 5.957, 19.72], [1.326, 2.958, 19.724], [-5.958, 10.351, 19.778], [0.276, 7.425, 19.712], [-7.909, 5.799, 19.869], [-1.666, 2.858, 19.805], [-8.865, 7.985, 20.1], [-2.652, 5.042, 20.057], [-4.328, 8.683, 20.497], [1.911, 5.735, 20.45], [-10.659, 6.472, 21.098], [-4.419, 3.53, 21.08], [-6.107, 7.167, 21.494], [0.132, 4.224, 21.457], [-7.065, 9.351, 21.769], [-0.846, 6.419, 21.687], [-9.031, 4.794, 21.862], [-2.785, 1.847, 21.762], [-10.067, 9.234, 21.837], [-3.833, 6.274, 21.835], [-0.263, 1.824, 21.898], [-6.484, 4.79, 21.989], [-8.53, 11.202, 22.181], [-2.321, 8.257, 22.153], [-8.346, 7.104, 22.608], [-2.134, 4.163, 22.517], [-4.535, 8.707, 23.208], [1.701, 5.766, 23.091]]}}], "notes_on_the_results": {"notes": ["in cell 1 the two interfaces together are rich in the semiconductor's anions, as the search could choose among a face's endings and add atoms; a real contact with fewer to draw on could have another barrier", "at electron barriers under 0.17 eV the Fermi level is inside r²SCAN's own conduction band, whose electrons may hold the barrier up", "the search could add or remove atoms at the chemical potentials given, as if from a reservoir, and the interface energy includes what that gained; had the two crystals been their only source, with pure elements left over or the alloy's proportions shifted, the same cells would give 1.69 J/m², or less if those elements reacted in turn", "the calculated gap is 0.2 to 0.4 eV narrower than the measured one"]}, "run_times": ["structure search with the learned potential PET-MAD, 2 runs (195 to 209 atoms): 1,059 to 1,198 s each on 16 vCPUs (AMD EPYC).", "r²SCAN relaxation in our DFT code (195 atoms): 631 s on 16 vCPUs (Intel Xeon).", "r²SCAN single point in our DFT code (195 atoms): 547 s on 60 vCPUs (Intel Xeon).", "r²SCAN relaxation in our DFT code (209 atoms): 219 s on 60 vCPUs (AMD EPYC).", "r²SCAN single point in our DFT code (209 atoms): 313 s on 60 vCPUs (Intel Xeon)."]}